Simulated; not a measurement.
{"formula": "La2Ga3", "space_group": "Cmcm", "property": "relaxed structure and formation energy", "method": {"name": "r²SCAN", "program": "dft", "known_error": "On alloys and other crystals with few anions or none in our tests, it missed measured formation enthalpies by 0.05 eV per atom and volumes by 1.5% on average. Its competing phases and elements may have used one too. Put on one zero, their energies agreed within 0.13 meV per atom in nine of ten, but about one magnetic run in fifty ended in another state."}, "notes": ["A learned potential took the relaxation's first steps, and DFT finished it. No distortion of lower symmetry was looked for, except any that an order of spins or orbitals brings, so the crystal may be unstable against one.", "The hull is built from a list of measured and predicted phases of these elements, in the same method. Most of those were relaxed by a learned potential and then loosely by DFT, which in a few left the potential's cell as it was.", "The states at the Fermi level are averaged over about 0.1 eV.", "A label such as La1 counts that element's sites, in the structure's order.", "The formation energy is relative to double hcp La and α-Ga.", "Our list of phases has no other structure of this formula, so none was compared."], "values": {"formation_energy_eV_per_atom": -0.768, "energy_above_hull_meV_per_atom": 0, "cohesive_energy_eV_per_atom": 4.04, "band_gap_eV": 0.0, "states_at_fermi_level_per_eV_per_atom": 0.47, "unenhanced_sommerfeld_coefficient_mJ_per_K2_per_mol_of_atoms": 1.1, "density_g_per_cm3": 6.31, "volume_Å3_per_atom": 25.65, "magnetic_order": "none", "dimensions_of_bonding": 3, "is_polar": false, "nearest_neighbours_Å": {"Ga–Ga": 2.47, "La–Ga": 3.2}, "neighbours": {"La1": "12 Ga at 3.33 to 3.45 Å", "La2": "7 Ga (2 at 3.20, 4 at 3.22 and 1 at 3.41 Å) and 6 La (4 at 4.03 and 2 at 4.06 Å)", "Ga1": "3 Ga (1 at 2.49 and 2 at 2.56 Å) and 6 La (2 at 3.20 and 4 at 3.33 Å)", "Ga2": "3 Ga (2 at 2.47 and 1 at 2.49 Å) and 6 La (4 at 3.37 and 2 at 3.39 Å)", "Ga3": "2 Ga at 2.56 Å (113° apart) and 7 La (4 at 3.22, 1 at 3.41 and 2 at 3.45 Å)"}, "lowest_mixture_of_other_formulas": [{"formula": "LaGa2", "space_group": "P6/mmm", "share_of_atoms": 0.6, "formation_energy_eV_per_atom": -0.819, "structure_is_from": "the Materials Project"}, {"formula": "LaGa", "space_group": "Cmcm", "share_of_atoms": 0.4, "formation_energy_eV_per_atom": -0.69, "structure_is_from": "the Materials Project"}], "energy_above_that_mixture_meV_per_atom": -1}, "structure": {"cell": {"a": 4.522, "b": 26.592, "c": 4.265}, "sites": [["La", "4c", 0, 0.0718, 0.25], ["La", "4c", 0, 0.7983, 0.25], ["Ga", "4c", 0, 0.3833, 0.25], ["Ga", "4c", 0, 0.4767, 0.25], ["Ga", "4c", 0, 0.6699, 0.25]], "relaxed_in": "r²SCAN", "before_relaxation": {"source": "a calculated one from the Alexandria database", "space_group": "Cmcm", "cell": {"a": 4.483, "b": 26.72, "c": 4.299}, "sites": [["La", "4c", 0, 0.0718, 0.25], ["La", "4c", 0, 0.7973, 0.25], ["Ga", "4c", 0, 0.3829, 0.25], ["Ga", "4c", 0, 0.4767, 0.25], ["Ga", "4c", 0, 0.6704, 0.25]]}}, "notes_on_the_results": {"notes": ["The relaxed crystal is itself among the listed phases, one from Alexandria.", "No lower state came from starting with parallel or opposed spins."]}, "run_times": {"relaxation_and_ground_state": ["The learned potential PET-MAD, first guess at the structure, which DFT may not use (10 atoms): 9 s on 4 vCPUs (AMD EPYC).", "r²SCAN single point, 10 runs (10 atoms): from 9 s (120 k-points, light settings) to 41 s (120 k-points, spin-polarised, light settings) on 4 vCPUs (AMD EPYC), summing to 3.9 min.", "r²SCAN single point, 4 runs (20 atoms, spin-polarised, light settings): from 17 s (80 k-points) to 36 s (98 k-points) on 16 vCPUs (AMD EPYC), summing to 94 s.", "r²SCAN relaxation (10 atoms, 144 k-points, 6 steps): 13 s on 16 vCPUs (AMD EPYC).", "r²SCAN single point with band energies (10 atoms, 243 k-points, bands at 168 k-points): 14 s on 16 vCPUs (AMD EPYC).", "Together these used 48 vCPU-minutes."]}}